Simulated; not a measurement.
{"formula": "SiC", "crystal": "4H-SiC", "space_group": "P6_3mc", "property": "how much a point defect lowers the lattice thermal conductivity", "of": {"defect": "Ca on C's site", "site": "2b (0.3333, 0.6667, 0.4381)", "charge": -1, "unpaired_electrons": 1, "guest's_distance_from_that_site_in_r²SCAN_Å": 0.86, "masses_amu": {"Ca": 40.1, "C": 12.0}, "1e20_per_cm3_as_percent_of_the_atoms": 0.1}, "series": ["Defects on C's site in 4H-SiC, at a charge of −1, as scatterers of heat", "Ca on C's site in 4H-SiC, at each charge, as a scatterer of heat", "Ca on C's site in different crystals, at a charge of −1, as a scatterer of heat"], "method": {"programs": "VASP 6.6.1 for the forces, phono3py 4.13 for three-phonon scattering and the Boltzmann equation, FourPhonon 1.3 for four-phonon scattering, and our own scripts for the sum over the three lowest branches, isotope scattering (by Tamura's formula), relaxations, force constants and T-matrix", "steps": ["The defect's spin and starting structure were taken from a separate search of ours in VASP, among several structures. By that search's energies in r²SCAN, set against HSE06's band edges, this is its stable charge for Fermi levels from 2.44 to 3.12 eV above the valence-band top, in a gap of 3.14 eV.", "It was relaxed in r²SCAN in supercells of 72 and 256 sites, and from r²SCAN's structure in HSE06 and in PBEsol in 72, each at that method's own lattice constants, in a uniform background charge, with its spin held. Since one k-point can distort a defect in the small supercell, r²SCAN relaxed it there with 3 symmetric ones, and the force that one alone then leaves was taken out of the other two methods' relaxations. Its distances and stretching constants are given for the large supercell in r²SCAN, and for the small one in the other two. ", "In each of those, force constants were calculated for the guest and its first neighbours, and for any far-moved or spin-bearing atoms and their neighbours, by moves of ±0.02 Å, with symmetry used for equivalent atoms. HSE06 and PBEsol take the change from the small supercell to the large one from r²SCAN. Further out, to about 8 Å, the change in the force constants comes from the defect's strain and the pure crystal's third-order constants.", "Each phonon's rate of scattering is the T-matrix's, which holds to all orders for one defect in an endless crystal (after Mingo and others, 2010). It's averaged over the defect's orientations, multiplied by the concentration, and added to the phonon's other rates. A rate that is given for a frequency is a weighted mean over the phonons within about 12% of it, each scaled to it as the fourth power (or within about 20% and as the square, for the pure crystal's). So near a sharp resonance it can be far from the rate at that very frequency. Mass and bonds interfere, so their separate parts don't add up to the whole. A resonance here is a frequency at which one scattering channel's phase shift rises through an odd multiple of π/2, where that channel scatters as strongly as it can. It may be sharp or very broad, and is counted only if the shift goes on by at least 0.1π before it falls back. The shifts are found with the crystal's spectrum smoothed over about 0.2% of its highest frequency, so a resonance that needs a sharper feature of that spectrum, such as a flat band's edge, isn't counted. In 200 tests on coarser grids of frequencies and wavevectors, 96% gave the same result within 3%. In the others the lowest resonance moved by up to 60%, or was found on only one grid.", "The pure crystal was relaxed in each method, at 0 K and with no thermal expansion. HSE06's was relaxed in r²SCAN with the hybrid's change in the forces and stress added, as found in a supercell of 72 atoms.", "Its harmonic force constants come from moving each atom by ±0.02 Å, in r²SCAN in a supercell of 256 atoms. HSE06's and PBEsol's are those, plus the method's own difference from r²SCAN in 72 atoms. Each supercell has one k-point, away from Γ, and a cutoff of 420 eV. The dipoles' long-range part has VASP's Born charges in PBEsol, and the electronic permittivity in r²SCAN from our DFT code. It's multiplied by 1.02 in HSE06 and 0.92 in PBEsol, as fitted to their distant force constants.", "Its third- and fourth-order constants were fitted to the forces in small, randomly shaken supercells, in r²SCAN and in PBEsol. HSE06 has no fit of its own. It takes r²SCAN's, with the third order multiplied by 1.03, the ratio of the two methods' cubic forces in one shaken supercell.", "The conductivity is the lattice's alone, with three-phonon, four-phonon and natural isotope scattering, and is a mean over directions unless one is named. Relaxation times were summed over a mesh of 3,703 wavevectors, except in the three lowest branches, which our own script summed over 6,000 distinct ones that crowd towards Γ. There the three- and four-phonon rates are interpolated, with the three-phonon ones near Γ calculated on meshes two and four times as fine. For longer waves than were calculated, both are taken to fall as the square of the frequency. What the full solution of the Boltzmann equation adds to the relaxation times' result was taken from a mesh of 1,125 wavevectors, and the tunnelling between branches was added."], "known_error": "This method missed our pass mark against measurements at 300 K. For 11 impurities that give few free carriers, r²SCAN's added thermal resistivity is typically off by a factor of 1.6, either way, where the mark was 1.5. The worst three are off by 2.5 to 3, and the conductivity itself typically by 22%. Of 21 pairs of their samples that differ clearly, 15 are in the right order. A twelfth impurity gave no result. It's much worse for dopants that give free carriers. For five in Si, 3C-SiC and GaN, the measured added resistivity is typically four times r²SCAN's, and can be far more, probably because the carriers' own scattering is left out. So these values aren't those of a crystal with that many free carriers. The change in the force constants is cut off beyond the nearest atoms, in every method alike. Against r²SCAN's own forces for a frozen sound wave, on ten dopants, that put the bonds' part of the scattering off by about 10% in the middle of the acoustic band, and by a typical factor of 1.5 (2.7 at worst) at the lowest frequencies tested, either way. Against published calculations of 12 defects, r²SCAN's added resistivity is within 40% for nine. For three shallow dopants it's about two to four times smaller than theirs, which we haven't explained."}, "results": {"r²SCAN": {"mean_conductivity_at_300_K_without_free_carriers_W_per_m_K": {"pure": 412, "1e17 per cm³": 409, "1e18 per cm³": 390, "1e19 per cm³": 298, "1e20 per cm³": 137, "1e21 per cm³": 46.5}, "defects_per_cm3_that_lower_it_by": {"a tenth": 2.2e+18, "half": 3.6e+19}, "with_1e20_defects_per_cm3": {"fall_at_300_K_percent": 67, "added_thermal_resistivity_at_300_K_m_K_per_kW": 4.9, "conductivity_at_300_K_with_part_of_the_scattering_W_per_m_K": {"the change of mass alone": 283, "the change of the bonds alone": 160}, "other_conductivities_W_per_m_K": {"across c, at 300 K": {"pure": 438, "with_defects": 140}, "along c, at 300 K": {"pure": 360, "with_defects": 131}, "at 200 K": {"pure": 898, "with_defects": 218}, "at 400 K": {"pure": 260, "with_defects": 105}, "at 600 K": {"pure": 150, "with_defects": 74.9}, "with boundaries that limit free paths to 20 nm, at 300 K": {"pure": 32.1, "with_defects": 21.4}, "with boundaries that limit free paths to 100 nm, at 300 K": {"pure": 93.8, "with_defects": 40.7}, "with boundaries that limit free paths to 1000 nm, at 300 K": {"pure": 233, "with_defects": 70.1}}, "below_which_half_of_the_heat_is_carried_by_relaxation_times_at_300_K": {"frequency_THz": {"pure": 5.1}, "free_path_nm": {"pure": 700}}, "mean_scattering_rates_of_phonons_at_300_K_per_ns": {"2 THz": {"by_the_defects": 160, "by_their_mass_alone": 0.075, "by_their_bonds_alone": 0.62, "in_the_pure_crystal": 1.9}, "3 THz": {"by_the_defects": 4.0, "by_their_mass_alone": 0.42, "by_their_bonds_alone": 150, "in_the_pure_crystal": 6.6}, "4 THz": {"by_the_defects": 22, "by_their_mass_alone": 1.5, "by_their_bonds_alone": 12, "in_the_pure_crystal": 6.6}, "6 THz": {"by_the_defects": 190, "by_their_mass_alone": 13, "by_their_bonds_alone": 130, "in_the_pure_crystal": 22}, "8 THz": {"by_the_defects": 200, "by_their_mass_alone": 70, "by_their_bonds_alone": 200, "in_the_pure_crystal": 30}, "12 THz": {"by_the_defects": 160, "by_their_mass_alone": 29, "by_their_bonds_alone": 170, "in_the_pure_crystal": 100}}}, "lowest_resonance": {"frequency_THz": 2.0}, "the_guest's_neighbours": [{"to": "1 C", "distance_Å": 2.4, "stretching_constant_eV_per_Å2": 4.1}, {"to": "2 Si", "distance_Å": 2.47, "stretching_constant_eV_per_Å2": 9.4}, {"to": "1 C", "distance_Å": 2.49, "stretching_constant_eV_per_Å2": 2.6}, {"to": "1 Si", "distance_Å": 2.57, "stretching_constant_eV_per_Å2": 9.1}, {"to": "1 Si", "distance_Å": 2.67, "stretching_constant_eV_per_Å2": 7.3}], "C's_neighbours_in_the_pure_crystal": [{"to": "3 Si", "distance_Å": 1.88, "stretching_constant_eV_per_Å2": 10.3}, {"to": "1 Si", "distance_Å": 1.89, "stretching_constant_eV_per_Å2": 9.6}], "principal_stiffnesses_against_moving_that_atom_alone_eV_per_Å2": {"Ca": [4.9, 17.6, 19.9], "C in the pure crystal": [25.0, 25.5, 25.5]}}, "HSE06": {"no_result": "In r²SCAN, its distortion in the large supercell is much like that in the small one, but turned or mirrored. So the force constants that HSE06 takes from r²SCAN don't fit its own, and no values are given."}, "PBEsol": {"no_result": "In r²SCAN, its distortion in the large supercell is much like that in the small one, but turned or mirrored. So the force constants that PBEsol takes from r²SCAN don't fit its own, and no values are given."}}, "agreement": "Fewer than two methods gave a result, so there's nothing to compare.", "structure": {"host": {"cell_in_Å": {"r²SCAN": {"a": 3.076, "c": 10.071}, "HSE06": {"a": 3.069, "c": 10.048}, "PBEsol": {"a": 3.079, "c": 10.08}}, "sites_in_r²SCAN": [["Si", "2a", 0.0, 0.0, 0.0], ["Si", "2b", 0.3333, 0.6667, 0.25], ["C", "2a", 0.0, 0.0, 0.1874], ["C", "2b", 0.3333, 0.6667, 0.4381]], "starting_structure": "a calculated one from the Alexandria database"}, "the_guest's_place_in_r²SCAN_as_fractions_of_the_cell": [0.265, 0.853, 0.389], "nearby_atoms_in_r²SCAN_in_Å_from_the_guest_with_x_along_a_and_y_in_the_plane_of_a_and_b": [["Ca", 0.0, 0.0, 0.0], ["C", -1.09, 0.43, -2.09], ["Si", 0.52, -0.53, -2.36], ["Si", -1.79, 0.82, 1.5], ["C", -1.04, 2.21, 0.47], ["Si", 2.22, 0.34, 1.25], ["C", -2.57, -0.52, 0.46], ["Si", 0.57, -2.31, 1.2], ["Si", -1.07, 2.21, -1.44], ["C", 2.08, 0.41, -2.03], ["C", 2.03, 2.13, 0.51], ["Si", -2.6, -0.5, -1.43], ["C", 0.5, -2.35, -2.04], ["C", -1.01, 0.39, 3.11], ["Si", 2.04, 2.16, -1.4], ["Si", 0.5, 3.05, 1.13], ["C", -1.03, -3.17, 0.5]]}, "notes": {"on all the methods": ["These values are for this defect alone, spread at random, with no clusters or precipitates. The higher concentrations may be far more than the crystal can dissolve.", "A charged defect comes with free carriers or with other defects that balance its charge, and their own scattering is left out, as is any heat that carriers conduct. For a shallow dopant, the free carriers can scatter more than the dopant does.", "The charge's pull on the ions is included only within the supercell. In 16 tests in r²SCAN, carrying it on to 11 Å by Coulomb's law typically raised the added resistivity by about 10% (from −4 to +21%), so it's probably a little low here, unless other charges screen that pull. The rates at the lowest frequencies typically rose by half, and at most nearly threefold, while some others fell. In 56 more tests it moved the lowest resonance by over 10% in about a tenth, and at most by a factor of two.", "Scattering by the defect's spin, or by its hopping between equivalent distortions, is left out.", "In r²SCAN the guest has moved 0.9 Å off the site of the C that it replaces, so it isn't a plain substitution.", "Spin–orbit coupling is left out.", "In r²SCAN, the added resistivity at 1e20 per cm³ changes by 4.2% without the finest mesh of wavevectors, by relaxation times.", "In the small supercell, one k-point leaves a force of up to 0.16 eV/Å in r²SCAN on the structure that was relaxed with several. So the defect feels its periodic images strongly there, and the other methods' differences from r²SCAN are less sure.", "The pure crystal's own force constants and scattering rates were calculated once beforehand, in 392 core-hours, which the runs below leave out.", "VASP prints its BRMIX warning once in a charged cell's first, rough run, since that starts from neutral atoms' density. That one is harmless."], "on r²SCAN": ["The guest is held so loosely that it would move by 0.18 Å (root mean square) along its softest direction at 300 K, against 0.04 Å in the pure crystal. Harmonic force constants describe that poorly, so these values are rough.", "In the large supercell it relaxed to roughly a turned or mirrored copy of its structure in the small one, with an atom 0.40 Å away from its place there. So only the large supercell's force constants are used."]}, "run_times": ["r²SCAN relaxation in VASP, 6 runs (72 to 256 atoms): 188 to 2,722 s each on 32 vCPUs (AMD EPYC, Intel Xeon).", "r²SCAN relaxation in VASP (72 atoms): 116 s on 16 vCPUs (AMD EPYC).", "r²SCAN force constants in VASP, 4 runs (72 atoms): 1,104 to 1,610 s each on 16 vCPUs (AMD EPYC, Intel Xeon).", "the change in the force constants, and the supercell's stability, 4 runs: 1 to 2 s each on 4 vCPUs (AMD EPYC).", "r²SCAN force constants in VASP, 14 runs (256 atoms): 2,733 to 7,382 s each on 32 vCPUs (AMD EPYC, Intel Xeon).", "the T-matrix, and the Boltzmann equation in phono3py: 251 s on 16 vCPUs (Intel Xeon).", "the scattering's phase shifts, for any resonances: 54 s on 16 vCPUs (AMD EPYC).", "HSE06 relaxation in VASP (72 atoms): 641 s on 16 vCPUs (AMD EPYC).", "HSE06 single point, with the orbitals' phases, in VASP (72 atoms): 212 s on 16 vCPUs (Intel Xeon).", "HSE06 force constants in VASP, 7 runs (72 atoms): 1,663 to 2,005 s each on 16 vCPUs (AMD EPYC, Intel Xeon).", "PBEsol relaxation in VASP (72 atoms): 225 s on 16 vCPUs (Intel Xeon).", "PBEsol force constants in VASP, 2 runs (72 atoms): 237 to 2,082 s each on 16 vCPUs (Intel Xeon)."]}